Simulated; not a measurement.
{"formula": "Cd4Te3Se", "space_group": "Pmm2", "property": "point defect", "of": {"defect": "Se vacancy"}, "method": {"name": "HSE06 supercell at one k-point, with the atoms held where r²SCAN+rVV10 left them after a search in PBEsol, and corrected for its size", "program": "VASP 6.6.1, with our DFT code for the band gap and the permittivities, and pydefect 0.10.1 for the correction", "known_error": "Seven anion vacancies' levels were 0.5 eV from measured ones on average."}, "notes": ["Charges from +2 to 0 were calculated, in a supercell of 48 atoms whose images lie 11.1 Å apart. There, at one mean-value k-point, away from Γ, VASP relaxed seven defect structures with PBEsol, and then, with r²SCAN+rVV10, the best at each charge that the defect held. A relaxation stops, often at its first step in the second functional, once it is predicted to gain under 4 meV more in the first or 8 meV in the second, and that gain is counted. One that runs out of steps may have up to 50 meV left. The size correction (after Kumagai and Oba) uses a static permittivity of 10.4 to 10.5 by axis.", "The remaining notes are on the crystal's structure and ground state.", "Without spin–orbit coupling, a narrow gap in r²SCAN+rVV10 of a compound of Sb, Te, Hg or Tl can be too wide as well as too narrow.", "With spin–orbit coupling a gap in r²SCAN+rVV10 is usually too narrow, so it needn't be nearer the real one than the gap without."], "caution": "Some of these results are doubtful; see the notes after them.", "values": {"host_band_gap_eV": 1.39, "stable_charges": [2, 0], "further_charges_may_be_stable": true, "transition_levels": [{"charges": "+2/0", "above_valence_band_eV": 0.92, "below_conduction_band_eV": 0.47}]}, "structure": {"cell": {"a": 4.538, "b": 9.084, "c": 6.394}, "sites": [["Cd", "1a", 0, 0, 0], ["Cd", "1b", 0, 0.5, 0.0353], ["Cd", "2h", 0.5, 0.2618, 0.5], ["Te", "1c", 0.5, 0, 0.2603], ["Te", "2g", 0, 0.2581, 0.7595], ["Se", "1d", 0.5, 0.5, 0.2581]], "relaxed_in": "r²SCAN+rVV10", "starting_structure": "a calculated one from the Materials Project"}, "ground_state": {"method": "r²SCAN+rVV10", "program": "our DFT code", "energy_above_hull_meV_per_atom": 8, "magnetic_order": "none"}, "notes_on_the_results": {"notes": ["VASP then ran HSE06 on three of the defect's structures and on the perfect cell, with the atoms held. Those are the states that were stable in r²SCAN or might become so, and the hybrid hasn't tested any other charge. The valence-band top is the perfect cell's highest level, moved by r²SCAN's step from its k-point to the true top, and the gap of 1.4 eV is HSE06's by our DFT code. These values leave out spin–orbit coupling, which narrows the ground state's gap by 0.21 eV.", "As the Fermi level rises through the gap, the defect's charge goes from +2 to 0. (+2/0) lies 0.92 eV above the valence-band top and 0.47 eV below the conduction-band bottom. It takes more than one electron at once (negative U), and there the charge +1 lies 0.42 eV higher by a hydrogen-like estimate. No negative state was found to be stable in the gap.", "Counting from the valence-band top, the study from r²SCAN+rVV10's energies, in the same gap, has (+2/0) at 0.64 eV.", "At a charge of +2, its 4 nearest Cd (at first 2.67 Å away) move about 0.75 Å outwards. At a charge of 0, its 4 nearest Cd (at first 2.67 Å away) move by up to 0.7 Å outwards and 0.9 Å inwards.", "No run was made at a negative charge, since the search stops where PBEsol shows no level of the defect's own for more electrons, so such a state isn't ruled out."]}, "run_times": {"this_property": ["Our DFT code, r²SCAN single point, 2 runs (8 atoms): 12 s (36 k-points) and 19 s (140 k-points) on 4 vCPUs.", "Our DFT code, r²SCAN single point with band energies, 3 runs (8 atoms): from 8 s (36 k-points, bands at 4 k-points) to 22 s (36 k-points, bands at 78 k-points) on 4 vCPUs, summing to 50 s.", "Our DFT code, HSE06 single point with band energies (8 atoms, 72 k-points, bands at 1 k-point): 98 s on 16 vCPUs (AMD EPYC).", "Our DFT code, r²SCAN DFPT Γ-point phonons, permittivity and Born charges with their ground state (8 atoms, 96 k-points, 350-point k-mesh for the density and further k-points of its own for the field's response): 18 min on 4 vCPUs (Intel Xeon 6975P-C).", "pydefect, finite-size charge corrections, 8 runs: 1 to 4 s each on 4 vCPUs, summing to 18 s.", "Its runs, timed or not, include those on the perfect crystal, and the semilocal search for the defect's structures."]}}